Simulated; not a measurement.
{"formula": "Mg3CdTe4", "space_group": "P-43m", "property": "point defect", "of": {"defect": "Li on Mg's site"}, "method": {"name": "r²SCAN+rVV10 supercell at one k-point, searched from several starting structures in PBEsol, corrected for its size, and set against HSE06's band edges, with the energies of the states that are stable or nearly so from a larger supercell of 96 atoms", "program": "VASP 6.6.1, with our DFT code for the band edges and the permittivity, and pydefect 0.10.1 for the correction", "known_error": "Twenty-four acceptors' levels were 0.26 eV from measured ones on average, and mostly too deep, and localised holes were up to 0.8 eV too deep; formation energies were 0.5 eV off for Schottky and Frenkel pairs, nearly all in halides, and a like calculation of neutral oxygen vacancies was 0.8 eV off; those tests had no larger supercell, with which 21 acceptors' error fell from 0.22 to 0.16 eV."}, "notes": ["Charges from +3 to −1 were calculated, in a supercell of 48 atoms whose images lie 11.2 Å apart. There, at one mean-value k-point, away from Γ, VASP relaxed 16 defect structures with PBEsol, and then, with r²SCAN+rVV10, the best at each charge that the defect held. A relaxation stops, often at its first step in the second functional, once it is predicted to gain under 4 meV more in the first or 8 meV in the second, and that gain is counted. One that runs out of steps may have up to 50 meV left. The size correction (after Kumagai and Oba) uses a static permittivity of 7.9.", "The remaining notes are on the crystal's structure and ground state.", "The gap in r²SCAN+rVV10 is typically 20 to 30% too narrow, by our tests.", "With spin–orbit coupling a gap in r²SCAN+rVV10 is usually too narrow, so it needn't be nearer the real one than the gap without."], "caution": "Some of these results are doubtful; see the notes after them.", "structure": {"cell": {"a": 6.458}, "sites": [["Mg", "3c", 0, 0.5, 0.5], ["Cd", "1a", 0, 0, 0], ["Te", "4e", 0.253, 0.253, 0.253]], "relaxed_in": "r²SCAN+rVV10", "starting_structure": "an ordered model of a disordered alloy, made by putting other elements into a structure from the Materials Project or the Crystallography Open Database and relaxing it with the learned potential PET-OMat"}, "values": {"host_band_gap_eV": 2.75, "stable_charges": [1, 0, -1], "transition_levels": [{"charges": "+1/0", "above_valence_band_eV": null, "below_conduction_band_eV": null}, {"charges": "0/-1", "above_valence_band_eV": 0.58, "below_conduction_band_eV": 2.18, "kind": "hole localised at the defect"}], "formation_energy_with_fermi_level_at_valence_band_top_eV": {"+1": 1.02, "0": 1.04, "-1": 1.61}, "formation_energy_with_fermi_level_in_mid_gap_eV": 0.24, "growth_for_these_energies": {"favours_the_defect": "most", "chemical_potentials_from_elements_at_0_K_eV": {"Li": -1.72, "Mg": -1.97}, "in_equilibrium_with": ["solid CdTe from the Materials Project", "solid Li₂Te from the Materials Project", "solid MgTe₂ from the Materials Project"]}, "unpaired_electrons": {"+1": 0, "0": 1, "-1": 0}, "capture_of_a_carrier": {"charge_before": 0, "captures": "electron", "zero_phonon_line_eV": 2.18, "relaxation_energy_eV": 0.55, "mean_phonon_energy_meV": 22, "huang_rhys_factor": 25.5, "classical_barrier_to_nonradiative_capture_eV": 1.21, "emission_peak_if_radiative_eV": 1.63, "emission_width_at_300_K_eV": 0.41}}, "ground_state": {"method": "r²SCAN+rVV10", "program": "our DFT code", "energy_above_hull_meV_per_atom": 2, "magnetic_order": "none"}, "notes_on_the_results": {"notes": ["Aligned by the mean electrostatic potential, HSE06's valence-band top lies 0.26 eV below r²SCAN+rVV10's, and its conduction-band bottom 0.10 eV above r²SCAN+rVV10's, whose gap is 2.40 eV with the supercell's settings. These values leave out spin–orbit coupling, which narrows the ground state's gap by 0.26 eV. Unless it is said below, a deep level stays put while those edges move, so its depth changes by that edge's shift.", "With r²SCAN+rVV10, VASP also relaxed the states that are stable or nearly so in a larger supercell, of 96 atoms whose images lie 15.8 Å apart, and corrected them likewise. That changed their energies by −0.06 eV at +1, −0.02 eV at 0 with the hole trapped and −0.01 eV at −1. The results include those changes, while the structures, the relaxation that follows a capture and any other state's energy are the first cell's. Counting from the valence-band top, the first cell alone gave (0/−1) at 0.57 eV.", "The level (+1/0) isn't settled, since if the localised hole comes out too deep, it comes out too near the valence band. The crossing (+1/−1) doesn't depend on that, and lies 0.29 eV above the valence-band top. At the level (0/−1) the hole is localised on a single Te (one with 1 Cd, 1 Li and 2 Mg neighbours). Its energy is taken from the orbital that it empties, in the distorted cell with that orbital filled, since r²SCAN would spread it out, and moves with the valence-band top from r²SCAN to HSE06.", "At a charge of −1, it has 4 Te at 2.72 Å, where Mg had 4 Te at 2.79 Å. At a charge of +1, it has 4 Te at 2.61 to 2.80 Å, where Mg had 4 Te at 2.79 Å, and lies 0.6 Å off the site, and 2 Te atoms have moved 0.8 to 0.9 Å off their sites. At a charge of 0 the defect has the localised hole. 68% of its orbital is on one Te, with 7% on another Te, 4.3 Å away. The first Te's bond to Li, of 2.73 Å, lengthens by 0.61 Å, its 2 bonds to Mg, of 2.75 Å, lengthen by 0.08 Å, and its bond to Cd, of 2.79 Å, lengthens by 0.10 Å. The Te moves 0.44 Å relative to those neighbours.", "These energies put the crystal 2 meV per atom above its competing phases of other formulas, which is within the functional's error, so it is taken as level with them, which narrows the chemical potentials' range or fixes them.", "At a charge of 0 the defect can capture an electron from the conduction-band bottom, which frees 2.18 eV. The atoms then move, by 5.8 amu^½ Å in mass-weighted distance, and give 0.55 eV to phonons, so the emission peaks at 1.63 eV. Of that relaxation, 0.10 eV is the correction for the cell's size, mostly for the ions' polarisation beyond it. The motion and its forces are only those within the cell. By the forces that set off that motion, the phonons' mean energy is 22 meV, and so the Huang–Rhys factor is 26. That makes the band 0.26 eV wide at half its height in the cold, and 0.41 eV at 300 K. The two states' parabolas cross 1.2 eV up, which is the classical barrier to capture without light. Any error in HSE06's gap passes into these energies. Stiff modes rule the phonons' mean energy, so the Huang–Rhys factor is a lower bound. In our tests in GaN, this method's emission peaks were 0.15 to 0.9 eV too low.", "These numbers aren't settled, and are only for information. Counted from the valence-band top, the runs put the level (+1/0) at 0.01 eV.", "With the Fermi level less than 1.14 eV below the conduction-band bottom its energy is below zero, so it would form until it had pushed the Fermi level back.", "The charge 0 is stable by only 0.28 eV, which is within this method's error, so it may not be stable at all. This Li has no valence electron left to give once the defect's charge is −1, so at +1 the further holes are on the host's atoms, some of which may have formed a new bond. Only the nearest neighbours are listed, so longer bonds may be left out. HSE06 often makes so wide a gap too narrow, by a few tenths of an eV or, in the widest, by over 2 eV, so levels may lie further from one edge or both than is given, and one just inside the true gap may be missed. The edges' error also passes into the formation energies of charged states, and of those with a shallow or localised carrier."]}, "run_times": {"this_property": ["Our DFT code, r²SCAN single point, 2 runs (8 atoms): 12 s (32 k-points) and 12 s (128 k-points) on 4 vCPUs (Intel Xeon).", "Our DFT code, r²SCAN single point with band energies, 3 runs (8 atoms): from 7 s (5×5×5 k-mesh, bands at 4 k-points) to 13 s (32 k-points, bands at 19 k-points) on 4 vCPUs (Intel Xeon), summing to 28 s.", "Our DFT code, HSE06 single point (8 atoms, 32 k-points): 16 s on 16 vCPUs (AMD EPYC).", "Our DFT code, r²SCAN DFPT Γ-point phonons, permittivity and Born charges with their ground state (8 atoms, 54 k-points, further k-points of its own for the field's response): 99 s on 4 vCPUs (Intel Xeon 6975P-C).", "pydefect, finite-size charge corrections, 21 runs: 2 to 3 s each on 4 vCPUs, summing to 43 s.", "Its runs, timed or not, include those on the perfect crystal, and any on an element, but not those behind its hull of competing phases."]}}